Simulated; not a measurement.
{"formula": "KHC3O2", "space_group": "P2_1/c", "property": "dielectric response", "method": {"name": "r²SCAN perturbation theory, at 0 K", "program": "dft"}, "notes": ["Harmonic stretches of bonds to H lie several per cent above the real ones.", "Any group that turns in the real crystal, and would add to the static permittivity, is held here in one orientation.", "The indices and the reflectance, at normal incidence, hold well below the gap and above the vibrations, and the polarisability is by Clausius and Mossotti's relation. A single permittivity is a mean over directions, and the single index and the reflectance follow from the mean electronic permittivity. The principal indices are listed lowest first, and the birefringence is their spread.", "Tensors have x along a and y in the plane of a and b, and a Born tensor is that of the atom at its site's listed position, with a row for each direction of the field. An element's sites are numbered in the structure's order.", "The listed frequencies are harmonic, at Γ and transverse, with each degenerate set given once. Stability away from Γ wasn't calculated.", "The remaining notes are on the crystal's structure and ground state.", "The gap in r²SCAN is typically 20 to 30% too narrow, by our tests."], "structure": {"cell": {"a": 3.93, "b": 11.183, "c": 8.36, "beta": 103.4}, "sites": [["K", "4e", 0.2435, 0.1642, 0.46], ["H", "4e", 0.3204, 0.6546, 0.6852], ["C", "4e", 0.3001, 0.6055, 0.4348], ["C", "4e", 0.4025, 0.5894, 0.6053], ["C", "4e", 0.4057, 0.5103, 0.3226], ["O", "4e", 0.1316, 0.6951, 0.367], ["O", "4e", 0.3172, 0.5278, 0.17]], "relaxed_in": "r²SCAN", "starting_structure": "a measured one from the Crystallography Open Database"}, "values": {"static_permittivity": 4.96, "electronic_permittivity": 2.81, "ionic_permittivity": 2.14, "refractive_index": 1.68, "principal_refractive_indices": [1.556, 1.674, 1.794], "birefringence": 0.239, "reflectance_below_the_gap": 0.064, "electronic_polarisability_Å3_per_formula_unit": 8.04, "static_permittivity_tensor": [[4.26, 0, 0.33], [0, 4.93, 0], [0.33, 0, 5.68]], "electronic_permittivity_tensor": [[2.47, 0, 0.19], [0, 2.8, 0], [0.19, 0, 3.17]], "born_charges_e": [{"site": "K", "mean": 1.28, "tensor": [[1.14, -0.1, 0.07], [0.01, 1.33, 0.29], [0.02, -0.02, 1.38]]}, {"site": "H", "mean": 0.09, "tensor": [[0.16, 0.11, 0.04], [0.11, 0.07, -0.02], [0.08, 0.02, 0.03]]}, {"site": "C1", "mean": 1.09, "tensor": [[0.62, -0.5, 0.34], [-0.57, 1.32, -0.72], [0.56, -0.93, 1.34]]}, {"site": "C2", "mean": -0.88, "tensor": [[-0.66, 0.12, -0.3], [0.11, -0.81, 0.64], [-0.45, 0.54, -1.15]]}, {"site": "C3", "mean": 1.19, "tensor": [[0.52, -0.27, 0.4], [-0.34, 0.85, -0.99], [0.26, -0.53, 2.2]]}, {"site": "O1", "mean": -1.37, "tensor": [[-1.01, 0.41, -0.19], [0.51, -1.82, 0.47], [-0.43, 0.88, -1.27]]}, {"site": "O2", "mean": -1.41, "tensor": [[-0.78, 0.02, -0.36], [0.1, -0.93, 0.8], [-0.05, 0.11, -2.52]]}], "infrared_active_frequencies_cm-1": [62, 88, 91, 105, 111, 133, 144, 150, 153, 158, 171, 200, 203, 405, 411, 434, 440, 463, 463, 763, 763, 820, 820, 839, 840, 849, 849, 1286, 1287, 1313, 1315, 1400, 1401, 1559, 1576, 1612, 1620, 3118, 3118], "permittivity_that_each_adds": [0.0, 0.06, 0.02, 0.09, 0.17, 0.27, 0.13, 0.11, 0.08, 0.49, 0.27, 0.03, 0.14, 0.0, 0.0, 0.02, 0.02, 0.01, 0.0, 0.0, 0.0, 0.0, 0.0, 0.01, 0.01, 0.02, 0.0, 0.01, 0.01, 0.0, 0.01, 0.0, 0.01, 0.04, 0.09, 0.0, 0.0, 0.0, 0.0], "other_optical_frequencies_cm-1": [55, 67, 99, 101, 115, 122, 127, 137, 142, 155, 157, 175, 206, 208, 381, 386, 390, 396, 519, 522, 531, 531, 655, 657, 716, 717, 779, 781, 863, 864, 1229, 1231, 1377, 1378, 1390, 1393, 1579, 1598, 1606, 1633, 3120, 3120], "highest_polar_longitudinal_frequency_cm-1": 3118}, "ground_state": {"method": "r²SCAN", "program": "dft", "energy_above_hull_meV_per_atom": 223, "magnetic_order": "none"}, "notes_on_the_results": {"notes": ["Of the 2.14 that the ions add to the mean permittivity, 0.49 comes from the vibration at 158 cm⁻¹ (kinetic energy 66% K, 17% O and 16% C), 0.27 from that at 133 cm⁻¹ (43% K, 28% C and 28% O) and 0.27 from that at 171 cm⁻¹ (51% K, 28% O and 20% C). The lowest vibration that adds 0.1 or more is at 111 cm⁻¹ (47% O, 35% C and 17% K), and adds 0.17. The polar vibrations' mean frequency, weighted by what each adds and taken over inverse squares, is 155 cm⁻¹. That leaves out those under 105 cm⁻¹, which together add only 0.08.", "The lowest optical vibration's kinetic energy is 46% K, 43% O and 11% C, and the highest one's 92% H.", "The structure's symmetry forbids piezoelectricity."], "on_the_method": {"known_error": "In our tests against measurements, in r²SCAN, electronic permittivities of main-group and closed-shell compounds were typically 4% too high (65 crystals), and static ones under 20 were 4% off (85, mostly measured at room temperature), but no tested crystal was molecular or hydrogen-bonded."}}, "run_times": {"this_property": ["r²SCAN DFPT Γ-point phonons, permittivity and Born charges with their ground state (28 atoms, 48 k-points, further k-points of its own for the field's response): 71 s on 16 vCPUs (AMD EPYC)."]}}